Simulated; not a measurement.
{"formula": "Sc3RhPd2", "space_group": "P4/mmm", "property": "electric field gradients and quadrupole couplings", "method": {"name": "r²SCAN", "program": "our DFT code", "known_error": "In our tests on 74 crystals, 83 quadrupole couplings of various elements lay typically 10% from the measured ones, and within 25% four times in five, though small ones can be far off."}, "notes": ["The gradients are for atoms at rest. Vzz is the tensor's principal value of largest size. A coupling is the size of eQVzz/h, for the isotope's tabulated quadrupole moment Q (Stone, IAEA, INDC(NDS)-0833, 2021). A site's number counts its element's sites in the structure's order.", "The gradient at Pd is what is left of large parts that cancel. In our repeats of gradients over 0.3 × 10²¹ V/m² that passed our other checks, our DFT code's and VASP's sizes differed by over a quarter at 3 of 36 sites of Pd and 12 of 55 of Pt."], "caution": "Some of these results are doubtful; see the notes after them.", "structure": {"cell": {"a": 3.243, "c": 9.936}, "sites": [["Sc", "1a", 0, 0, 0], ["Sc", "2g", 0, 0, 0.3387], ["Rh", "1d", 0.5, 0.5, 0.5], ["Pd", "2h", 0.5, 0.5, 0.1684]], "relaxed_in": "r²SCAN", "starting_structure": "a guess, made by putting other elements into another crystal's structure, and relaxing or resizing it with learned potentials"}, "values": {"sites": {"Sc1": {"Vzz_1e21_V_per_m2": -0.28, "asymmetry": 0.0, "Vzz_axis": "along c", "isotope": "45Sc", "quadrupole_coupling_size_MHz": 1.47, "highest_NQR_line_MHz": 0.314}, "Sc2": {"Vzz_1e21_V_per_m2": -0.36, "asymmetry": 0.0, "Vzz_axis": "along c", "isotope": "45Sc", "quadrupole_coupling_size_MHz": 1.9, "highest_NQR_line_MHz": 0.407}, "Rh": {"Vzz_1e21_V_per_m2": 0.49, "asymmetry": 0.0}, "Pd": {"Vzz_1e21_V_per_m2": 0.03}}}, "ground_state": {"method": "r²SCAN", "program": "our DFT code", "energy_above_hull_meV_per_atom": 5, "magnetic_order": "none"}, "notes_on_the_results": {"notes": ["At Sc1, a coarser mesh of k-points changes the gradient by 23%.", "At Sc2, a coarser mesh of k-points changes the gradient by 10%.", "At Rh and Pd, a coarser mesh of k-points may change the gradient by up to a quarter, or by 0.04 × 10²¹ V/m² where it is small.", "At Pd the asymmetry comes out as 0.00, and 105Pd's coupling and highest NQR line as 0.526 and 0.158 MHz. Only Vzz is given as a value, and it shows only that the gradient is near zero, since in a metal so small a one may be mostly the k-mesh's noise."]}, "run_times": {"this_property": ["Our DFT code, r²SCAN single point with electric field gradients (6 atoms, 3,888 k-points): 8 s on 16 vCPUs (AMD EPYC).", "Our DFT code, r²SCAN single point with electric field gradients (6 atoms, 1,800 k-points): 19 s on 4 vCPUs (AMD EPYC).", "Together these used 3.4 vCPU-minutes."]}}